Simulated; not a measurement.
{"formula": "RbZnI3", "space_group": "Cmc2_1", "property": "spin–orbit splittings at the band edges", "method": {"name": "r²SCAN with spin–orbit coupling", "program": "dft", "known_error": "In our tests on 11 semiconductors with no atom heavier than tellurium, r²SCAN's split-off energies were typically 5% under the measured ones (in Carrier and Wei, arXiv:cond-mat/0403409), while its gaps are usually too narrow, and its spin splittings have had only one test against measurement (Sakano et al., arXiv:1205.3005)."}, "notes": ["The bands, and so the gap, were made self-consistent with spin–orbit coupling, with no atom moved.", "The remaining notes are on the crystal's structure and ground state.", "The gap of a halide in r²SCAN+rVV10 is typically 25 to 35% too narrow, by our tests.", "With spin–orbit coupling a gap in r²SCAN+rVV10 is usually too narrow, so it needn't be nearer the real one than the gap without."], "caution": "Some of these results are doubtful; see the notes after them.", "values": {"r²SCAN_gap_without_the_coupling_eV": 3.55, "r²SCAN_gap_with_the_coupling_eV": 3.27, "valence_top_at": "Γ", "conduction_bottom_at": "Γ", "valence_spin_splitting_meV": 0, "valence_spin_splitting_coefficient_α_eV_Å": 0.07, "conduction_spin_splitting_meV": 0, "conduction_spin_splitting_coefficient_α_eV_Å": "under 0.05"}, "structure": {"cell": {"a": 8.318, "b": 14.481, "c": 6.765}, "sites": [["Rb", "4a", 0, 0.1384, 0], ["Zn", "4a", 0, 0.4264, 0.124], ["I", "4a", 0, 0.4002, 0.5131], ["I", "8b", 0.2317, 0.145, 0.51]], "relaxed_in": "r²SCAN+rVV10", "starting_structure": "a calculated one from the Open Quantum Materials Database"}, "ground_state": {"method": "r²SCAN+rVV10", "program": "dft", "energy_above_hull_meV_per_atom": 20, "magnetic_order": "none"}, "notes_on_the_results": {"notes": ["Without the coupling, the valence edge at Γ has three levels within 181 meV. With it, the second pair of levels there lies 86 meV lower than the first, and the third 263 meV lower. The closest fit to one threefold level has a split-off energy of 184 meV. That doesn't count as a value, since without the coupling another level lies only 19 meV beyond them, and may be among those pairs.", "Without the coupling, the conduction edge isn't a threefold level that lies clear of the other bands, so it gets no split-off energy.", "Spins at the valence edge: the band's two branches lie within 1 meV of each other. Near Γ they part by 2αk, with a linear coefficient α of 0.07 eV Å along [0 1 0] and next to nothing across it. The spins keep mostly to one axis, along [1 0 0]. Their component along it makes up 100% of their squared length, with each direction of k weighted by its splitting squared. Rashba's pattern makes up 47% of the spins' squared length, with the same weights.", "Spins at the conduction edge: the band's two branches lie within 1 meV of each other. Near Γ they have no splitting that is linear in k, or one with a coefficient under 0.05 eV Å. The fit gives about 0.049, which is too small to be resolved here.", "The remaining notes are on the crystal's structure and ground state.", "The crystal's relaxation moved far from the starting structure.", "The crystal's relaxation began in space group P2_1 with 10 atoms in the primitive cell, and ended within 0.03 Å of the higher symmetry of space group Cmc2_1."]}, "run_times": {"this_property": ["r²SCAN single point, 2 runs (10 atoms): 19 s (24 k-points) and 47 s (90 k-points) on 4 vCPUs (Intel Xeon).", "r²SCAN single point with band energies (10 atoms, 24 k-points, bands at 73 k-points): 15 s on 16 vCPUs (Intel Xeon).", "r²SCAN single point with band energies (10 atoms, 24 k-points, bands at 5 k-points): 25 s on 4 vCPUs (Intel Xeon).", "r²SCAN+SOC single point with band energies (10 atoms, 24 k-points, with a search for the band edges over many further k-points): 2.2 min on 16 vCPUs (Intel Xeon).", "Together these used 45 vCPU-minutes."]}}